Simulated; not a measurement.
{"formula": "RbMoO3(IO3)", "space_group": "Pna2_1", "property": "point defect", "of": {"defect": "Ba on Rb's site"}, "method": {"name": "r²SCAN supercell at one k-point, searched from several starting structures in PBEsol, relaxed in VASP, given its energies by single points in our DFT code, corrected for its size, and set against HSE06's band edges", "program": "VASP 6.6.1 for the supercells' structures, with our DFT code for their energies, our DFT code for the band edges and the permittivity, and pydefect 0.10.1 for the correction", "known_error": "Twenty donors' levels were 0.15 eV from measured ones on average, but the seven deeper than 0.1 eV were 0.4 off and the worst 1.4; formation energies were 0.5 eV off for Schottky and Frenkel pairs, nearly all in halides, and a like calculation of neutral oxygen vacancies was 0.8 eV off. All those tests but the oxygen vacancies' had VASP's energies for the supercells, and not our DFT code's. The cells weren't relaxed again in our DFT code, which would usually change the energies only slightly. A capture's relaxation and emission peak are more sensitive to that."}, "notes": ["Charges from +1 to −1 were calculated, in a supercell of 72 atoms whose images lie 10.7 Å apart. There, at one mean-value k-point, away from Γ, VASP relaxed ten defect structures with PBEsol, and then, with r²SCAN, the best at each charge that the defect held. A relaxation stops, often at its first step in the second functional, once it is predicted to gain under 4 meV more in the first or 8 meV in the second, and that gain is counted. One that runs out of steps may have up to 50 meV left. The size correction (after Kumagai and Oba) uses a static permittivity of 9 to 22 by axis.", "Only the nearest neighbours are listed, so longer bonds may be left out. In such a compound of Mo, HSE06's gap may be too wide as well as too narrow, and the levels' depths err with it. The edges' error also passes into the formation energies of charged states, and of those with a shallow or localised carrier.", "The remaining notes are on the crystal's structure and ground state.", "The gap in r²SCAN is typically 20 to 30% too narrow, by our tests."], "caution": "Some of these results are doubtful; see the notes after them.", "values": {"host_band_gap_eV": 3.76, "stable_charges": [1, 0], "further_charges_may_be_stable": true, "transition_levels": [{"charges": "+1/0", "above_valence_band_eV": 2.88, "below_conduction_band_eV": 0.88, "kind": "electron localised at the defect"}], "formation_energy_with_fermi_level_at_valence_band_top_eV": {"+1": -1.25, "0": 1.63}, "formation_energy_with_fermi_level_in_mid_gap_eV": 0.63, "growth_for_these_energies": {"chemical_potentials_from_elements_at_0_K_eV": {"Ba": -8.1, "Rb": -3.9}, "in_equilibrium_with": ["I₂ gas at 1000 K and 1 bar", "solid Rb₂Mo₃O₁₀ from the Materials Project", "solid BaMoO₄ from the Materials Project", "solid RbIO₃ from the Materials Project"]}, "unpaired_electrons": {"+1": 0, "0": 1}, "capture_of_a_carrier": {"charge_before": 0, "captures": "hole", "zero_phonon_line_eV": 2.88, "relaxation_energy_eV": 0.78, "mean_phonon_energy_meV": 74, "huang_rhys_factor": 10.6, "classical_barrier_to_nonradiative_capture_eV": 1.42, "emission_peak_if_radiative_eV": 2.1, "emission_width_at_300_K_eV": 0.6}}, "structure": {"cell": {"a": 7.744, "b": 10.315, "c": 7.38}, "sites": [["Rb", "4a", 0.0198, 0.1193, 0], ["Mo", "4a", 0.0073, 0.4697, 0.2326], ["I", "4a", 0.2219, 0.7407, 0.0678], ["O", "4a", 0.0611, 0.5183, 0.9744], ["O", "4a", 0.0717, 0.1556, 0.5623], ["O", "4a", 0.1319, 0.6516, 0.6687], ["O", "4a", 0.1359, 0.6596, 0.2705], ["O", "4a", 0.2016, 0.3916, 0.2653], ["O", "4a", 0.2193, 0.39, 0.684]], "relaxed_in": "r²SCAN", "starting_structure": "a measured one from the Crystallography Open Database"}, "ground_state": {"method": "r²SCAN", "program": "our DFT code", "energy_above_hull_meV_per_atom": 0, "magnetic_order": "none"}, "notes_on_the_results": {"notes": ["Aligned by the mean electrostatic potential, HSE06's valence-band top lies 0.61 eV below r²SCAN's, and its conduction-band bottom 0.32 eV above r²SCAN's, whose gap is 2.83 eV with the supercell's settings. These values leave out spin–orbit coupling, which hardly changes the ground state's gap. Unless it is said below, a deep level stays put while those edges move, so its depth changes by that edge's shift.", "The formation energies and levels are from single points in our DFT code with r²SCAN, at the same k-point, on the structures that VASP relaxed: the perfect cell's and the defect's at charges of +1 and 0, and also as the trapped electron distorts it. The elements' energies are our DFT code's too, as the chemical potentials are. The structures, the spins, the orbitals that decide which states count and the relaxation that follows a capture are VASP's. So are r²SCAN's own gap and band edges above, and the energy by which the perfect crystal traps a carrier, which therefore compares only roughly with the energies here.", "At the level (+1/0) the electron is localised on a single Mo (one with 6 O neighbours). Its energy is taken from the orbital that it fills, in the distorted cell with that orbital empty, since r²SCAN would spread it out, and moves with the conduction-band bottom from r²SCAN to HSE06. It isn't known whether the defect can turn negative, since no starting structure put a second electron into the first one's distortion.", "At a charge of +1, it has 9 O at 2.80 to 3.32 Å, where Rb had 9 O at 2.92 to 3.39 Å. At a charge of 0 the defect has the localised electron. 59% of its orbital is on one Mo, with 8% on another Mo and 7% on one O nearby. The first Mo's 6 bonds to O, of 1.72 to 2.30 Å, change by between −0.01 and +0.16 Å.", "By these energies the crystal can't form from I₂ and O₂ at 1000 K and 1 bar (−1.06 eV for I and −1.10 eV for O), so the growth that needs the least of those gases is taken, whether or not it is the best.", "At a charge of 0 the defect can capture a hole from the valence-band top, which frees 2.88 eV. The atoms then move, by 2.8 amu^½ Å in mass-weighted distance, and give 0.78 eV to phonons, so the emission peaks at 2.10 eV. Of that relaxation, 0.32 eV is the correction for the cell's size, mostly for the ions' polarisation beyond it. The motion and its forces are only those within the cell. By the forces that set off that motion, the phonons' mean energy is 74 meV, and so the Huang–Rhys factor is 11. That makes the band 0.56 eV wide at half its height in the cold, and 0.60 eV at 300 K. The two states' parabolas cross 1.4 eV up, which is the classical barrier to capture without light. Any error in HSE06's gap passes into these energies. Stiff modes rule the phonons' mean energy, so the Huang–Rhys factor is a lower bound. The hole is taken from its band's edge, though by this method it first traps itself in this crystal, by 0.64 eV, which would lower the zero-phonon line by as much. In our tests in GaN, this method's emission peaks were 0.15 to 0.9 eV too low.", "At a charge of −1 the extra electrons spread widely from each of the search's usual starting structures that settled in PBEsol, whose conduction band lies too low. So four distorted starting structures were relaxed again at a k-point where that band lies 0.12 eV higher. None gave a settled structure with those electrons localised in the gap. A DX centre isn't ruled out.", "By this method an electron also traps itself in the perfect crystal, by 0.61 eV, so no more than the rest of its depth binds it to the defect.", "With the Fermi level less than 1.25 eV above the valence-band top its energy is below zero, so it would form until it had pushed the Fermi level back."]}, "run_times": {"this_property": ["Our DFT code, r²SCAN single point (36 atoms, 3×3×3 k-mesh): 49 s on 4 vCPUs (Intel Xeon).", "Our DFT code, HSE06 single point with band energies (36 atoms, 3×3×3 k-mesh, bands at 2 k-points): 3.5 min on 32 vCPUs (Intel Xeon).", "Our DFT code, r²SCAN single point with band energies (36 atoms, 32 k-points, bands at 4 k-points): 21 s on 16 vCPUs (Intel Xeon).", "Our DFT code, r²SCAN DFPT Γ-point phonons, permittivity and Born charges with their ground state (36 atoms, 36 k-points, further k-points of its own for the field's response): 7.3 min on 16 vCPUs (Intel Xeon).", "pydefect, finite-size charge corrections, 18 runs: 2 to 3 s each on 4 vCPUs, summing to 39 s.", "Our DFT code, r²SCAN single point, 4 runs (72 atoms, 1 k-point): from 22 s to 74 s (charged cell) on 4 vCPUs (Intel Xeon), summing to 2.9 min.", "Our DFT code, r²SCAN single point with band energies (36 atoms, 32 k-points, bands at 12 k-points): 2.7 min on 4 vCPUs (Intel Xeon).", "Its runs, timed or not, include those on the perfect crystal, and any on an element, but not those behind its hull of competing phases."]}}